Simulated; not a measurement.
{"formula": "GdCd", "space_group": "Pm-3m", "property": "surface energy and work function", "of": {"face": "(1 1 1)", "terminations": ["Cd, with Gd at 1.08 Å beneath it as cut", "Gd, with Cd at 1.08 Å beneath it as cut"]}, "method": {"name": "r²SCAN on a slab", "program": "dft", "known_error": "In our r²SCAN tests on four faces of Fe and Ni, work functions were 0.25 to 1.0 eV too low, and Fe's mean surface energy matched measurement; other magnets' are untested."}, "notes": ["The slab was started in the crystal's magnetic order, and no other was tried at the face.", "The surface stress is rough: in our test on one face of a metal, it went from 0.8 to 1.9 N/m with the mesh and the thickness.", "The moments are sizes, for each element's outermost atoms, however deep those lie. Each is within a sphere whose radius is about 0.4 of its atom's shortest bond, so a change in that bond at the face changes the value by that alone.", "The cut breaks 24.5 Gd–Cd (3.25 Å), 12.3 Cd–Cd (3.76 Å) and 12.3 Gd–Gd (3.76 Å) bonds per nm², for the two new faces together.", "The slab's two sides differ, so its energy and stress are their means, and any pair of numbers is in the order of the terminations.", "The slab is bare and stoichiometric. A learned potential (PET-OMat, with Tb for Gd) chose its cut and starting positions, from which r²SCAN relaxed it, with its middle held. A reconstruction may have been missed, and no other thickness was tried.", "The remaining notes are on the crystal's structure and ground state.", "r²SCAN can choose the wrong magnetic order in a metal."], "values": {"mean_surface_energy_J_per_m2": 1.11, "work_function_eV": [3.81, 2.62], "mean_tensile_surface_stress_averaged_over_directions_N_per_m": 0.7, "outer_atoms_move_out_from_slab_middle_A": [{"Cd": -0.22}, {"Gd": -0.14}], "moment_within_spheres_of_topmost_atoms_μB": [{"Gd": 7.34}, {"Gd": 7.49}], "their_moment_within_spheres_in_the_crystal_μB": [{"Gd": 7.39}, {"Gd": 7.39}]}, "structure": {"cell": {"a": 3.758}, "sites": [["Gd", "1a", 0, 0, 0], ["Cd", "1b", 0.5, 0.5, 0.5]], "relaxed_in": "r²SCAN", "starting_structure": "a calculated one from the Materials Project", "slab": {"atoms": 14, "thickness_A": 15.2, "surface_cell": {"a": 5.31, "b": 5.31, "gamma": 60.0}}}, "ground_state": {"method": "r²SCAN", "program": "dft", "energy_above_hull_meV_per_atom": 0, "magnetic_order": "ferromagnetic"}, "notes_on_the_results": {"notes": ["Another cut of this face gives 1.09 J/m²."]}, "run_times": {"this_property": ["The learned potential PET-OMat, first guess at the structure, which DFT may not use (2 atoms): 9 s on 4 vCPUs (AMD EPYC).", "The learned potential PET-OMat, screening and relaxations of candidate slabs, 3 runs (at most 96 atoms): from 25 s (1 face) to 43 s (8 faces) on 16 vCPUs, summing to 94 s.", "r²SCAN relaxation in a fixed cell (12 atoms, 70 k-points, spin-polarised, cell with vacuum, 4 steps): 92 s on 4 vCPUs (AMD EPYC).", "r²SCAN single point, 3 runs (spin-polarised): from 13 s (2 atoms, 4,050 k-points) to 4.9 min (12 atoms, 165 k-points, cell with vacuum) on 4 vCPUs, summing to 5.9 min.", "r²SCAN relaxation in a fixed cell, 3 runs (spin-polarised, cell with vacuum, 4 steps): from 25 s (8 atoms, 100 k-points) to 1.9 min (28 atoms, 28 k-points) on 16 vCPUs (AMD EPYC), summing to 2.9 min.", "r²SCAN single point, 3 runs (spin-polarised): from 50 s (2 atoms, 3,630 k-points) to 2.6 min (4 atoms, 1,980 k-points) on 4 vCPUs (AMD EPYC), summing to 4.8 min.", "r²SCAN single point, 2 runs (spin-polarised, cell with vacuum): 38 s (14 atoms, 121 k-points) and 2.6 min (28 atoms, 66 k-points) on 16 vCPUs.", "Together these used 2.9 vCPU-hours.", "These runs were for 4 cuts of its faces together."]}}